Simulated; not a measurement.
{"formula": "Cs3LiU2S6", "space_group": "C2/m", "property": "orbital make-up of the electronic states", "method": {"name": "r²SCAN+rVV10, with Löwdin's projections of the states", "program": "our DFT code", "known_error": "In our tests on 61 crystals, our DFT code and VASP agreed within 0.05 eV on a centre and 1 point on a share nine times in ten, but another choice of orbitals often changes a share by 10 to 60% of itself, and typically moves a centre by 0.1 eV, or by 0.3 for an early metal's d and 0.7 for a metal's p."}, "notes": ["Our DFT code projects the states on free atoms' orbitals, made orthogonal by Löwdin's method, and our own script averages over energy, so counts and shares are approximate.", "A shell's centre is the mean energy of the middle 80% of its filled states, over all its element's atoms, and its marks are the means around their 10% and 90% points. Its count includes its share of the bonds, so a formally empty shell has one too.", "Energies are from the Fermi level, and states are counted down to −12 eV, or −17 for Cs 5p, U 6d and S 3p. A shell may have gaps between its marks, so its centre is a mean and needn't be a level. Weight in a distant band can pull a mark far out, and the centre too.", "In reality the 5f states of U are much changed by spin–orbit coupling and by correlation, which are left out, so their figures are only a rough guide.", "Densities of states are of both spins, and are converged to about 5%, except beside narrow peaks and in dips. Those at the Fermi level are averaged over about 0.1 eV, so beside a steep edge they take in its tail.", "The empty d shell of Cs isn't projected on, though those of Ca, Sr and Ba are. So the other atoms' figures take in part of that weight, and can read up to about a fifth higher than they would beside one of those three.", "The rest of the states lies in shells that aren't named, such as most elements' outer s, or in no orbital, as between the atoms. Most metals' empty p shells aren't projected on, so their neighbours' counts and shares take in part of that weight.", "The d shell of U is wide enough to take in part of the neighbours' states, so its weight in the filled states and at the Fermi level can be too high.", "These states are calculated without spin–orbit coupling, which would split Cs 5p.", "The remaining notes are on the crystal's structure and ground state.", "A partly filled 5f shell has several states in r²SCAN, and a calculation can end in one that is up to 0.1 eV per atom above the lowest, with another gap and another ranking of the magnetic orders.", "The ground state's moments on uranium are the spins alone, without the orbital moments that spin–orbit coupling brings. The real moments on uranium, and their order, may be quite different, or they may vanish.", "r²SCAN puts the filled 5f levels of uranium too high and the empty ones too low, which can close a gap, and then makes its magnetic order unreliable.", "The ground state's two gaps alone don't show whether spin–orbit coupling has inverted the bands.", "r²SCAN+rVV10 can give a metal moments that are too large, or that the real one lacks, and can choose the wrong order."], "caution": "The crystal's structure or ground state is in some doubt; see the notes after the results.", "structure": {"cell": {"a": 7.056, "b": 12.256, "c": 8.313, "beta": 106.2}, "sites": [["Cs", "2a", 0, 0, 0], ["Cs", "4g", 0, 0.3423, 0], ["Li", "2d", 0, 0.5, 0.5], ["U", "4h", 0, 0.167, 0.5], ["S", "4i", 0.2114, 0, 0.6779], ["S", "8j", 0.2371, 0.3235, 0.6845]], "relaxed_in": "r²SCAN+rVV10", "starting_structure": "a calculated one from the Alexandria database"}, "values": {"filled_shells": {"Cs 5p": {"electrons_per_atom": 5.9, "centre_eV": -9.74, "lower_mark_eV": -10.4, "upper_mark_eV": -9.4}, "U 6d": {"electrons_per_atom": 2.4, "centre_eV": null, "lower_mark_eV": null, "upper_mark_eV": -2.7}, "U 5f": {"electrons_per_atom": 2.9, "centre_eV": -1.18, "lower_mark_eV": -2.8, "upper_mark_eV": -0.3}, "S 3p": {"electrons_per_atom": 4.7, "centre_eV": -3.06, "lower_mark_eV": -4.1, "upper_mark_eV": -2.2}}, "states_at_the_fermi_level_per_eV_per_atom": 0.17, "mean_states_per_eV_per_atom_in_ranges_from_the_fermi_level": {"−1.5 to 0 eV": 0.22, "−0.3 to 0 eV": 0.21, "0 to 0.3 eV": 0.2, "0 to 1.5 eV": 0.81}, "shares_at_the_fermi_level_percent": {"U 5f": 81, "S 3p": 9, "U 6d": 6, "the rest": 4}, "states_at_the_fermi_level_per_eV_per_atom_of_its_element": {"U 6d": 0.061, "U 5f": 0.83, "S 3p": 0.033}}, "ground_state": {"method": "r²SCAN+rVV10", "program": "our DFT code", "energy_above_hull_meV_per_atom": 13, "magnetic_order": "ferromagnetic", "kind_of_order_is_decided_in_this_method": false}, "notes_on_the_results": {"notes": ["Part of U 6d lies far down, among the s bands, which pull its lower mark down to −13.0 eV, and can pull its centre too, which comes out at −5.12 eV, so neither is given as a value.", "Within 1.5 eV of the Fermi level the density of states, per eV and atom and averaged over about 0.1 eV, is highest (2.71) at +1.40 eV. Unaveraged, it is under 0.002, as in a gap or a very light band, from about −2.02 to −0.93 eV.", "The remaining notes are on the crystal's structure and ground state.", "The magnetic order is undecided, since the lowest states are too close to rank with confidence.", "The ground state's bands, in r²SCAN+rVV10, touch or overlap only slightly, and that functional can close a real gap."]}, "run_times": {"this_property": ["Our DFT code, r²SCAN+rVV10 single point with density of states (12 atoms, 180 k-points, 1,089-point k-mesh for the density of states, spin-polarised): 3.0 min on 16 vCPUs (Intel Xeon)."]}}